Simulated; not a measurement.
{"formula": "C10H11ClN2O2S", "space_group": "P-1", "property": "orbital make-up of the electronic states", "method": {"name": "r²SCAN+rVV10, with Löwdin's projections of the states", "program": "our DFT code", "known_error": "In our tests on 61 crystals, our DFT code and VASP agreed within 0.05 eV on a centre and 1 point on a share nine times in ten, but another choice of orbitals often changes a share by 10 to 60% of itself, and typically moves a centre by 0.1 eV, or by 0.3 for an early metal's d and 0.7 for a metal's p."}, "notes": ["Our DFT code projects the states on free atoms' orbitals, made orthogonal by Löwdin's method, and our own script averages over energy, so counts and shares are approximate.", "A shell's centre is the mean energy of the middle 80% of its filled states, over all its element's atoms, and its marks are the means around their 10% and 90% points. Its count includes its share of the bonds, so a formally empty shell has one too.", "Energies are from the valence-band top, and states are counted down to −12 eV. A shell may have gaps between its marks, so its centre is a mean and needn't be a level. Weight in a distant band can pull a mark far out, and the centre too.", "The shares of the highest filled and the lowest empty state are means over any states that are degenerate with them. Those within 0.3 eV can differ, since a flatter band nearby can outweigh that state.", "The rest of the states lies in shells that aren't named, such as most elements' outer s, or in no orbital, as between the atoms.", "The remaining notes are on the crystal's structure and ground state.", "In a crystal of molecules, the gap in r²SCAN+rVV10 was typically 35 to 45% narrower than by G₀W₀ in our tests."], "caution": "Some of these results are doubtful; see the notes after them.", "values": {"filled_shells": {"C 2p": {"electrons_per_atom": 2.7, "centre_eV": -5.41, "lower_mark_eV": -9.9, "upper_mark_eV": -1.6}, "H 1s": {"electrons_per_atom": 0.7, "centre_eV": -6.12, "lower_mark_eV": -10.5, "upper_mark_eV": -3.2}, "O 2p": {"electrons_per_atom": 4.5, "centre_eV": -4.61, "lower_mark_eV": -8.8, "upper_mark_eV": -2.1}, "N 2p": {"electrons_per_atom": 3.7, "centre_eV": -6.44, "lower_mark_eV": -10.8, "upper_mark_eV": -1.4}, "S 3p": {"electrons_per_atom": 4.4, "centre_eV": -1.4, "lower_mark_eV": -4.9, "upper_mark_eV": -0.2}, "Cl 3p": {"electrons_per_atom": 5.1, "centre_eV": -3.46, "lower_mark_eV": -6.9, "upper_mark_eV": -1.8}}, "shares_within_0.3_eV_of_the_valence_band_top_percent": {"S 3p": 49, "C 2p": 32, "N 2p": 10, "Cl 3p": 6, "H 1s": 1, "the rest": 2}, "shares_within_0.3_eV_of_the_conduction_band_bottom_percent": {"C 2p": 64, "S 3p": 14, "N 2p": 8, "O 2p": 7, "Cl 3p": 1, "H 1s": 1, "the rest": 5}, "shares_of_the_highest_filled_state_percent": {"C 2p": 56, "S 3p": 18, "N 2p": 13, "Cl 3p": 11, "the rest": 2}, "shares_of_the_lowest_empty_state_percent": {"C 2p": 63, "S 3p": 14, "N 2p": 8, "O 2p": 6, "H 1s": 2, "Cl 3p": 1, "the rest": 6}}, "structure": {"cell": {"a": 7.004, "b": 7.275, "c": 11.348, "alpha": 79.52, "beta": 79.02, "gamma": 80.97}, "sites": [["C", "2i", 0.076, 0.0471, 0.2764], ["C", "2i", 0.0966, 0.6313, 0.7091], ["C", "2i", 0.1989, 0.9818, 0.0657], ["C", "2i", 0.2116, 0.7859, 0.0815], ["C", "2i", 0.2766, 0.3483, 0.6564], ["C", "2i", 0.2807, 0.0802, 0.9548], ["C", "2i", 0.3125, 0.6889, 0.9893], ["C", "2i", 0.3527, 0.2628, 0.5429], ["C", "2i", 0.385, 0.9833, 0.8636], ["C", "2i", 0.4023, 0.788, 0.8823], ["H", "2i", 0.0467, 0.2263, 0.1244], ["H", "2i", 0.0599, 0.8478, 0.5687], ["H", "2i", 0.1427, 0.708, 0.1647], ["H", "2i", 0.1626, 0.2738, 0.7161], ["H", "2i", 0.2348, 0.2674, 0.4916], ["H", "2i", 0.2661, 0.2331, 0.9407], ["H", "2i", 0.3197, 0.5372, 0.0011], ["H", "2i", 0.3927, 0.3545, 0.7072], ["H", "2i", 0.4118, 0.1155, 0.5673], ["H", "2i", 0.4588, 0.0573, 0.78], ["H", "2i", 0.4704, 0.3354, 0.4856], ["O", "2i", 0.0693, 0.5627, 0.8165], ["O", "2i", 0.1918, 0.5408, 0.6193], ["N", "2i", 0.0325, 0.8138, 0.6617], ["N", "2i", 0.099, 0.0896, 0.1548], ["S", "2i", 0.1661, 0.848, 0.3587], ["Cl", "2i", 0.4605, 0.3327, 0.2311]], "relaxed_in": "r²SCAN+rVV10", "starting_structure": "a measured one from the Crystallography Open Database"}, "ground_state": {"method": "r²SCAN+rVV10", "program": "our DFT code", "energy_above_hull_meV_per_atom": 226, "magnetic_order": "none"}, "notes_on_the_results": {"notes": ["What a shell has below the lowest energy that is counted, as in the 2s bands of N, O and F, is left out, so its count can be short. That limit may run through a band here, so the marks and centres of H 1s and N 2p may depend on it.", "The remaining notes are on the crystal's structure and ground state.", "Its volume ends 8% smaller than in the measured structure from which it began. The calculation leaves out thermal and zero-point expansion."]}, "run_times": {"this_property": ["Our DFT code, r²SCAN+rVV10 single point with density of states (54 atoms, 48 k-points, 320-point k-mesh for the density of states): 1.8 min on 16 vCPUs (AMD EPYC)."]}}